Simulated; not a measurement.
{"material": "amorphous Ba₀.₇Nb₀.₃O₁.₄₅ on 4H-SiC", "family": "amorphous insulators on GaN and silicon carbide", "design": {"channel": "4H-SiC", "host": "Ba", "guest": "Nb", "share": 0.3, "nitrogen": 0}, "what": "one periodic stack of amorphous Ba₀.₇Nb₀.₃O₁.₄₅ and 4H-SiC(0001), with two interfaces", "formula": "Ba24Nb10C120H24O61Si120", "method": "Quenched from the melt with the learned potential PET-MAD, and partly relaxed in r²SCAN with the channel's inner planes held. The barriers use this stack's line-up, HSE06 edges for the channel, and dielectric-dependent PBE0 edges for the vibrating glass. The channel is two mirrored halves, whose backs are capped with hydrogen and face each other across a gap.", "check_against_measurements": {"summary": "Barriers for holes were compared with 18 photoemission values from three groups, mostly of simple oxides on GaN. A change of insulator within one group's values was 0.63 eV off, against 1.03 eV for predicting no change, but among the metal oxides alone it was hardly better than predicting no change. Barriers for electrons failed the same check (1.6 eV off, no better than no change), and oxynitrides, the interface's own dipole and the other properties are unchecked.", "properties": {"barrier for holes": {"bar": "missed, with an error in a change of 0.63 eV, where 0.5 was allowed and predicting no change gives 1.03", "least_change_taken_as_resolved": "0.65 eV"}}, "failed": {"barrier for electrons": "an error in a change of 1.63 eV, against a bar of 0.50 and 1.60 for predicting no change"}}, "known_limit": "Against 12 measured cases on GaN and SiC, ten of this method's conduction edges were within about 0.8 eV, as often high as low. MgO's was about 3 eV too low, and that of an oxide of Al and Ti 1.5 eV too high. So a change in the barrier for electrons between insulators was no better than predicting none.", "caveats": ["By our own rule, a cell is partly crystallised if its cations' strongest Bragg peak is over half a perfect crystal's. Glassy ones have 0.15 to 0.4 of it, and some lie between.", "The hybrid's gaps of these glasses can miss those of real films by about 2 eV either way. Silica's is 9.9 eV against a measured 8.9 (Afanas'ev and Stesmans, 2000), and MgO's barriers on GaN are 2.3 eV for holes and 0.1 for electrons, against a measured 1.2 and 2.8 (Supardan and colleagues, 2019)."], "quench_ps": 13.8, "partly_crystallised": false, "strongest_bragg_peak_of_the_cations": 0.326, "barriers_ev": {"electrons": 0.491, "holes": 1.447}, "r2scan_gap_at_one_k_point_ev": 1.354, "largest_force_left_ev_angstrom": 0.175, "structure_from_learned_potential": {"lattice_angstrom": [[9.228, 5.328, 0.0], [-9.228, 5.328, 0.0], [0.0, 0.0, 50.16]], "sites_fractional": [["Si", 0.9987, 0.4995, 0.5356], ["Si", 0.1676, 0.8426, 0.5452], ["Si", 0.999, 0.0044, 0.5471], ["Si", 0.169, 0.3369, 0.5479], ["Si", 0.33, 0.6639, 0.5477], ["Si", 0.3332, 0.1673, 0.5474], ["Si", 0.5081, 0.5042, 0.5482], ["Si", 0.6684, 0.8324, 0.5483], ["Si", 0.4965, 0.0016, 0.5488], ["Si", 0.6726, 0.3371, 0.5469], ["Si", 0.8369, 0.6736, 0.545], ["Si", 0.8293, 0.1622, 0.548], ["C", 0.1662, 0.6702, 0.5334], ["C", 0.3351, 0.0034, 0.5334], ["C", 0.1675, 0.1695, 0.5345], ["C", 0.3372, 0.5016, 0.5348], ["C", 0.4993, 0.8338, 0.5359], ["C", 0.5024, 0.3347, 0.5352], ["C", 0.6685, 0.669, 0.5336], ["C", 0.8313, 0.0001, 0.5341], ["C", 0.6661, 0.1662, 0.5349], ["C", 0.834, 0.5046, 0.5321], ["C", 0.0013, 0.8394, 0.5331], ["C", 0.9978, 0.3307, 0.5341], ["Si", 0.1681, 0.6687, 0.4952], ["Si", 0.3342, 0.0014, 0.4963], ["Si", 0.1673, 0.1672, 0.4968], ["Si", 0.3352, 0.5003, 0.497], ["Si", 0.5006, 0.8336, 0.4974], ["Si", 0.4996, 0.3331, 0.497], ["Si", 0.6663, 0.6674, 0.4963], ["Si", 0.8322, 0.9994, 0.4966], ["Si", 0.6656, 0.1654, 0.497], ["Si", 0.832, 0.5006, 0.4947], ["Si", 0.0002, 0.8354, 0.4959], ["Si", 0.9993, 0.3309, 0.4955], ["C", 0.1667, 0.5, 0.4837], ["C", 0.3333, 0.8333, 0.4837], ["C", 0.1667, 1.0, 0.4837], ["C", 0.3333, 0.3333, 0.4837], ["C", 0.5, 0.6667, 0.4837], ["C", 0.5, 0.1667, 0.4837], ["C", 0.6667, 0.5, 0.4837], ["C", 0.8333, 0.8333, 0.4837], ["C", 0.6667, 1.0, 0.4837], ["C", 0.8333, 0.3333, 0.4837], ["C", 0.0, 0.6667, 0.4837], ["C", 0.0, 0.1667, 0.4837], ["Si", 0.1667, 0.5, 0.4459], ["Si", 0.3333, 0.8333, 0.4459], ["Si", 0.1667, 1.0, 0.4459], ["Si", 0.3333, 0.3333, 0.4459], ["Si", 0.5, 0.6667, 0.4459], ["Si", 0.5, 0.1667, 0.4459], ["Si", 0.6667, 0.5, 0.4459], ["Si", 0.8333, 0.8333, 0.4459], ["Si", 0.6667, 1.0, 0.4459], ["Si", 0.8333, 0.3333, 0.4459], ["Si", 0.0, 0.6667, 0.4459], ["Si", 0.0, 0.1667, 0.4459], ["C", 0.1667, 0.6667, 0.4334], ["C", 0.3333, 0.0, 0.4334], ["C", 0.1667, 0.1667, 0.4334], ["C", 0.3333, 0.5, 0.4334], ["C", 0.5, 0.8333, 0.4334], ["C", 0.5, 0.3333, 0.4334], ["C", 0.6667, 0.6667, 0.4334], ["C", 0.8333, 0.0, 0.4334], ["C", 0.6667, 0.1667, 0.4334], ["C", 0.8333, 0.5, 0.4334], ["C", 0.0, 0.8333, 0.4334], ["C", 0.0, 0.3333, 0.4334], ["Si", 0.1667, 0.6667, 0.3957], ["Si", 0.3333, 0.0, 0.3957], ["Si", 0.1667, 0.1667, 0.3957], ["Si", 0.3333, 0.5, 0.3957], ["Si", 0.5, 0.8333, 0.3957], ["Si", 0.5, 0.3333, 0.3957], ["Si", 0.6667, 0.6667, 0.3957], ["Si", 0.8333, 0.0, 0.3957], ["Si", 0.6667, 0.1667, 0.3957], ["Si", 0.8333, 0.5, 0.3957], ["Si", 0.0, 0.8333, 0.3957], ["Si", 0.0, 0.3333, 0.3957], ["C", 1.0, 0.5, 0.3833], ["C", 0.1667, 0.8333, 0.3833], ["C", 0.0, 0.0, 0.3833], ["C", 0.1667, 0.3333, 0.3833], ["C", 0.3333, 0.6667, 0.3833], ["C", 0.3333, 0.1667, 0.3833], ["C", 0.5, 0.5, 0.3833], ["C", 0.6667, 0.8333, 0.3833], ["C", 0.5, 1.0, 0.3833], ["C", 0.6667, 0.3333, 0.3833], ["C", 0.8333, 0.6667, 0.3833], ["C", 0.8333, 0.1667, 0.3833], ["Si", 1.0, 0.5, 0.3456], ["Si", 0.1667, 0.8333, 0.3456], ["Si", 0.0, 0.0, 0.3456], ["Si", 0.1667, 0.3333, 0.3456], ["Si", 0.3333, 0.6667, 0.3456], ["Si", 0.3333, 0.1667, 0.3456], ["Si", 0.5, 0.5, 0.3456], ["Si", 0.6667, 0.8333, 0.3456], ["Si", 0.5, 1.0, 0.3456], ["Si", 0.6667, 0.3333, 0.3456], ["Si", 0.8333, 0.6667, 0.3456], ["Si", 0.8333, 0.1667, 0.3456], ["C", 0.1667, 0.6667, 0.333], ["C", 0.3333, 0.0, 0.333], ["C", 0.1667, 0.1667, 0.333], ["C", 0.3333, 0.5, 0.333], ["C", 0.5, 0.8333, 0.333], ["C", 0.5, 0.3333, 0.333], ["C", 0.6667, 0.6667, 0.333], ["C", 0.8333, 0.0, 0.333], ["C", 0.6667, 0.1667, 0.333], ["C", 0.8333, 0.5, 0.333], ["C", 0.0, 0.8333, 0.333], ["C", 0.0, 0.3333, 0.333], ["H", 0.1667, 0.6667, 0.3116], ["H", 0.3333, 0.0, 0.3116], ["H", 0.1667, 0.1667, 0.3116], ["H", 0.3333, 0.5, 0.3116], ["H", 0.5, 0.8333, 0.3116], ["H", 0.5, 0.3333, 0.3116], ["H", 0.6667, 0.6667, 0.3116], ["H", 0.8333, 0.0, 0.3116], ["H", 0.6667, 0.1667, 0.3116], ["H", 0.8333, 0.5, 0.3116], ["H", 0.0, 0.8333, 0.3116], ["H", 0.0, 0.3333, 0.3116], ["Si", 0.0017, 0.5081, 0.9966], ["Si", 0.1747, 0.8396, 0.9972], ["Si", 0.0013, 0.0028, 0.0005], ["Si", 0.1659, 0.3315, 0.9993], ["Si", 0.3344, 0.6692, 0.9972], ["Si", 0.3353, 0.1692, 0.0003], ["Si", 0.4968, 0.4996, 0.9978], ["Si", 0.6634, 0.8325, 0.0088], ["Si", 0.5009, 0.0037, 0.9994], ["Si", 0.6705, 0.3402, 0.9981], ["Si", 0.8356, 0.6725, 0.9987], ["Si", 0.8331, 0.172, 0.0067], ["C", 0.1695, 0.6706, 0.0111], ["C", 0.3367, 0.0038, 0.0125], ["C", 0.1673, 0.168, 0.0131], ["C", 0.3314, 0.501, 0.0113], ["C", 0.4984, 0.8358, 0.0128], ["C", 0.5016, 0.3365, 0.0119], ["C", 0.6653, 0.6665, 0.0129], ["C", 0.8328, 0.0023, 0.013], ["C", 0.6662, 0.1696, 0.0126], ["C", 0.8359, 0.5053, 0.0117], ["C", 0.0043, 0.8376, 0.0116], ["C", 0.0013, 0.3377, 0.0116], ["Si", 0.1666, 0.6673, 0.0489], ["Si", 0.3333, 0.0003, 0.0499], ["Si", 0.1679, 0.1671, 0.0503], ["Si", 0.3327, 0.4998, 0.0493], ["Si", 0.4977, 0.8329, 0.0509], ["Si", 0.5002, 0.3342, 0.0495], ["Si", 0.666, 0.6648, 0.0508], ["Si", 0.8342, 0.0006, 0.0517], ["Si", 0.6659, 0.1678, 0.0507], ["Si", 0.8345, 0.5017, 0.0492], ["Si", 0.0021, 0.8336, 0.0494], ["Si", 0.001, 0.3356, 0.0503], ["C", 0.1667, 0.5, 0.0626], ["C", 0.3333, 0.8333, 0.0626], ["C", 0.1667, 1.0, 0.0626], ["C", 0.3333, 0.3333, 0.0626], ["C", 0.5, 0.6667, 0.0626], ["C", 0.5, 0.1667, 0.0626], ["C", 0.6667, 0.5, 0.0626], ["C", 0.8333, 0.8333, 0.0626], ["C", 0.6667, 1.0, 0.0626], ["C", 0.8333, 0.3333, 0.0626], ["C", 0.0, 0.6667, 0.0626], ["C", 0.0, 0.1667, 0.0626], ["Si", 0.1667, 0.5, 0.1004], ["Si", 0.3333, 0.8333, 0.1004], ["Si", 0.1667, 1.0, 0.1004], ["Si", 0.3333, 0.3333, 0.1004], ["Si", 0.5, 0.6667, 0.1004], ["Si", 0.5, 0.1667, 0.1004], ["Si", 0.6667, 0.5, 0.1004], ["Si", 0.8333, 0.8333, 0.1004], ["Si", 0.6667, 1.0, 0.1004], ["Si", 0.8333, 0.3333, 0.1004], ["Si", 0.0, 0.6667, 0.1004], ["Si", 0.0, 0.1667, 0.1004], ["C", 0.1667, 0.6667, 0.113], ["C", 0.3333, 0.0, 0.113], ["C", 0.1667, 0.1667, 0.113], ["C", 0.3333, 0.5, 0.113], ["C", 0.5, 0.8333, 0.113], ["C", 0.5, 0.3333, 0.113], ["C", 0.6667, 0.6667, 0.113], ["C", 0.8333, 0.0, 0.113], ["C", 0.6667, 0.1667, 0.113], ["C", 0.8333, 0.5, 0.113], ["C", 0.0, 0.8333, 0.113], ["C", 0.0, 0.3333, 0.113], ["Si", 0.1667, 0.6667, 0.1506], ["Si", 0.3333, 0.0, 0.1506], ["Si", 0.1667, 0.1667, 0.1506], ["Si", 0.3333, 0.5, 0.1506], ["Si", 0.5, 0.8333, 0.1506], ["Si", 0.5, 0.3333, 0.1506], ["Si", 0.6667, 0.6667, 0.1506], ["Si", 0.8333, 0.0, 0.1506], ["Si", 0.6667, 0.1667, 0.1506], ["Si", 0.8333, 0.5, 0.1506], ["Si", 0.0, 0.8333, 0.1506], ["Si", 0.0, 0.3333, 0.1506], ["C", 1.0, 0.5, 0.163], ["C", 0.1667, 0.8333, 0.163], ["C", 0.0, 0.0, 0.163], ["C", 0.1667, 0.3333, 0.163], ["C", 0.3333, 0.6667, 0.163], ["C", 0.3333, 0.1667, 0.163], ["C", 0.5, 0.5, 0.163], ["C", 0.6667, 0.8333, 0.163], ["C", 0.5, 1.0, 0.163], ["C", 0.6667, 0.3333, 0.163], ["C", 0.8333, 0.6667, 0.163], ["C", 0.8333, 0.1667, 0.163], ["Si", 1.0, 0.5, 0.2008], ["Si", 0.1667, 0.8333, 0.2008], ["Si", 0.0, 0.0, 0.2008], ["Si", 0.1667, 0.3333, 0.2008], ["Si", 0.3333, 0.6667, 0.2008], ["Si", 0.3333, 0.1667, 0.2008], ["Si", 0.5, 0.5, 0.2008], ["Si", 0.6667, 0.8333, 0.2008], ["Si", 0.5, 1.0, 0.2008], ["Si", 0.6667, 0.3333, 0.2008], ["Si", 0.8333, 0.6667, 0.2008], ["Si", 0.8333, 0.1667, 0.2008], ["C", 0.1667, 0.6667, 0.2134], ["C", 0.3333, 0.0, 0.2134], ["C", 0.1667, 0.1667, 0.2134], ["C", 0.3333, 0.5, 0.2134], ["C", 0.5, 0.8333, 0.2134], ["C", 0.5, 0.3333, 0.2134], ["C", 0.6667, 0.6667, 0.2134], ["C", 0.8333, 0.0, 0.2134], ["C", 0.6667, 0.1667, 0.2134], ["C", 0.8333, 0.5, 0.2134], ["C", 0.0, 0.8333, 0.2134], ["C", 0.0, 0.3333, 0.2134], ["H", 0.1667, 0.6667, 0.2347], ["H", 0.3333, 0.0, 0.2347], ["H", 0.1667, 0.1667, 0.2347], ["H", 0.3333, 0.5, 0.2347], ["H", 0.5, 0.8333, 0.2347], ["H", 0.5, 0.3333, 0.2347], ["H", 0.6667, 0.6667, 0.2347], ["H", 0.8333, 0.0, 0.2347], ["H", 0.6667, 0.1667, 0.2347], ["H", 0.8333, 0.5, 0.2347], ["H", 0.0, 0.8333, 0.2347], ["H", 0.0, 0.3333, 0.2347], ["O", 0.158, 0.3426, 0.5793], ["Nb", 0.5467, 0.252, 0.8324], ["Ba", 0.9297, 0.1655, 0.7745], ["O", 0.8355, 0.8427, 0.6248], ["O", 0.0199, 0.8045, 0.8705], ["O", 0.7946, 0.5721, 0.6265], ["O", 0.0516, 0.7672, 0.7741], ["O", 0.1515, 0.31, 0.9671], ["O", 0.2432, 0.2836, 0.9189], ["Ba", 0.5662, 0.1408, 0.7553], ["O", 0.805, 0.835, 0.7992], ["O", 0.1967, 0.8563, 0.9652], ["Nb", 0.3826, 0.9147, 0.9346], ["Nb", 0.2816, 0.9949, 0.6082], ["Ba", 0.6981, 0.2391, 0.6165], ["Ba", 0.7929, 0.5858, 0.7841], ["O", 0.7325, 0.389, 0.6854], ["Ba", 0.4628, 0.9249, 0.8683], ["O", 0.3633, 0.0908, 0.8357], ["O", 0.0816, 0.3997, 0.7998], ["O", 0.0761, 0.9956, 0.9222], ["O", 0.9879, 0.0203, 0.9687], ["O", 0.1613, 0.0323, 0.6275], ["Nb", 0.3033, 0.737, 0.7113], ["O", 0.0065, 0.1845, 0.6283], ["Ba", 0.5513, 0.3642, 0.9297], ["O", 0.5356, 0.5166, 0.5807], ["O", 0.1663, 0.8489, 0.5775], ["Ba", 0.3557, 0.3564, 0.7346], ["O", 0.3675, 0.1437, 0.7177], ["Ba", 0.2979, 0.333, 0.6152], ["O", 0.4768, 0.6486, 0.7915], ["Ba", 0.6582, 0.793, 0.6692], ["O", 0.3589, 0.6894, 0.9655], ["O", 0.8241, 0.6888, 0.9676], ["Ba", 0.2047, 0.1036, 0.8783], ["O", 0.4582, 0.8395, 0.6874], ["Ba", 0.1227, 0.925, 0.7348], ["O", 0.831, 0.7193, 0.6973], ["Ba", 0.4947, 0.1165, 0.681], ["Ba", 0.099, 0.9605, 0.8102], ["O", 0.7139, 0.0081, 0.6302], ["Ba", 0.7193, 0.6665, 0.8626], ["O", 0.8988, 0.5715, 0.8321], ["O", 0.3208, 0.1659, 0.9673], ["Ba", 0.2924, 0.3592, 0.8098], ["O", 0.342, 0.8504, 0.7412], ["O", 0.2962, 0.6521, 0.579], ["Ba", 0.9631, 0.3923, 0.7042], ["Nb", 0.6931, 0.5224, 0.7028], ["O", 0.0981, 0.1753, 0.8392], ["O", 0.4833, 0.0062, 0.5811], ["O", 0.6784, 0.8236, 0.581], ["O", 0.2267, 0.7559, 0.8363], ["O", 0.4001, 0.0681, 0.9144], ["O", 0.6973, 0.6279, 0.9088], ["Ba", 0.9786, 0.7102, 0.9288], ["O", 0.1685, 0.1573, 0.769], ["O", 0.9877, 0.0094, 0.5793], ["Nb", 0.054, 0.6638, 0.8556], ["O", 0.2177, 0.8099, 0.6259], ["Ba", 0.6489, 0.7637, 0.9426], ["O", 0.6731, 0.3296, 0.9669], ["O", 0.5059, 0.0006, 0.9677], ["O", 0.5022, 0.5086, 0.9662], ["O", 0.6372, 0.9866, 0.7891], ["O", 0.7148, 0.3658, 0.5776], ["O", 0.4419, 0.1049, 0.6309], ["O", 0.2362, 0.7637, 0.9149], ["O", 0.8305, 0.1518, 0.5807], ["Nb", 0.6257, 0.8235, 0.8047], ["O", 0.55, 0.6199, 0.6295], ["Ba", 0.9456, 0.2976, 0.8442], ["O", 0.2448, 0.5457, 0.7209], ["Ba", 0.1871, 0.5069, 0.9305], ["O", 0.5893, 0.3032, 0.7965], ["O", 0.1369, 0.7258, 0.6975], ["O", 0.6535, 0.4691, 0.7384], ["Ba", 0.2167, 0.6653, 0.7864], ["Ba", 0.4619, 0.8052, 0.6138], ["O", 0.043, 0.5196, 0.8778], ["Nb", 0.1622, 0.1456, 0.9456], ["O", 0.6637, 0.1941, 0.8493], ["Ba", 0.0331, 0.5933, 0.5965], ["O", 0.5254, 0.8915, 0.9175], ["O", 0.5257, 0.5104, 0.6912], ["O", 0.3256, 0.155, 0.5801], ["O", 0.8204, 0.2338, 0.7371], ["Ba", 0.0137, 0.7967, 0.655], ["O", 0.5275, 0.3976, 0.8487], ["Nb", 0.8764, 0.0368, 0.6087], ["Nb", 0.7059, 0.6541, 0.6069], ["O", 0.8444, 0.6728, 0.5771], ["O", 0.0096, 0.5096, 0.9649], ["O", 0.6025, 0.8223, 0.8414]]}, "structure_after_r2scan": {"lattice_angstrom": [[9.228, 5.328, 0.0], [-9.228, 5.328, 0.0], [0.0, 0.0, 50.16]], "sites_fractional": [["Si", 0.9978, 0.4971, 0.5359], ["Si", 0.1666, 0.8393, 0.5451], ["Si", 0.9986, 0.0021, 0.5475], ["Si", 0.1684, 0.3355, 0.548], ["Si", 0.3304, 0.662, 0.5475], ["Si", 0.3331, 0.1643, 0.5475], ["Si", 0.5073, 0.5017, 0.5478], ["Si", 0.6685, 0.83, 0.5483], ["Si", 0.4954, 0.9981, 0.5487], ["Si", 0.6712, 0.3341, 0.547], ["Si", 0.8364, 0.6706, 0.5448], ["Si", 0.8287, 0.1598, 0.5482], ["C", 0.1658, 0.6676, 0.5333], ["C", 0.3343, 0.0007, 0.5334], ["C", 0.1674, 0.1677, 0.5349], ["C", 0.3367, 0.4996, 0.5347], ["C", 0.4997, 0.8318, 0.5359], ["C", 0.5015, 0.3322, 0.5351], ["C", 0.6683, 0.667, 0.5336], ["C", 0.8315, 0.9983, 0.5344], ["C", 0.6654, 0.1638, 0.5351], ["C", 0.8331, 0.5017, 0.5322], ["C", 0.0007, 0.8373, 0.5333], ["C", 0.9971, 0.3287, 0.5342], ["Si", 0.1676, 0.6681, 0.4952], ["Si", 0.3339, 0.0009, 0.4963], ["Si", 0.1673, 0.1669, 0.497], ["Si", 0.3351, 0.4998, 0.497], ["Si", 0.5007, 0.8331, 0.4974], ["Si", 0.4995, 0.3324, 0.497], ["Si", 0.6665, 0.6672, 0.4963], ["Si", 0.8321, 0.9991, 0.4968], ["Si", 0.6655, 0.1648, 0.4971], ["Si", 0.832, 0.5002, 0.4947], ["Si", 0.0, 0.8352, 0.4961], ["Si", 0.999, 0.3307, 0.4955], ["C", 0.1667, 0.5, 0.4837], ["C", 0.3333, 0.8333, 0.4837], ["C", 0.1667, 1.0, 0.4837], ["C", 0.3333, 0.3333, 0.4837], ["C", 0.5, 0.6667, 0.4837], ["C", 0.5, 0.1667, 0.4837], ["C", 0.6667, 0.5, 0.4837], ["C", 0.8333, 0.8333, 0.4837], ["C", 0.6667, 1.0, 0.4837], ["C", 0.8333, 0.3333, 0.4837], ["C", 0.0, 0.6667, 0.4837], ["C", 0.0, 0.1667, 0.4837], ["Si", 0.1667, 0.5, 0.4459], ["Si", 0.3333, 0.8333, 0.4459], ["Si", 0.1667, 1.0, 0.4459], ["Si", 0.3333, 0.3333, 0.4459], ["Si", 0.5, 0.6667, 0.4459], ["Si", 0.5, 0.1667, 0.4459], ["Si", 0.6667, 0.5, 0.4459], ["Si", 0.8333, 0.8333, 0.4459], ["Si", 0.6667, 1.0, 0.4459], ["Si", 0.8333, 0.3333, 0.4459], ["Si", 0.0, 0.6667, 0.4459], ["Si", 0.0, 0.1667, 0.4459], ["C", 0.1667, 0.6667, 0.4334], ["C", 0.3333, 0.0, 0.4334], ["C", 0.1667, 0.1667, 0.4334], ["C", 0.3333, 0.5, 0.4334], ["C", 0.5, 0.8333, 0.4334], ["C", 0.5, 0.3333, 0.4334], ["C", 0.6667, 0.6667, 0.4334], ["C", 0.8333, 0.0, 0.4334], ["C", 0.6667, 0.1667, 0.4334], ["C", 0.8333, 0.5, 0.4334], ["C", 0.0, 0.8333, 0.4334], ["C", 0.0, 0.3333, 0.4334], ["Si", 0.1667, 0.6667, 0.3957], ["Si", 0.3333, 0.0, 0.3957], ["Si", 0.1667, 0.1667, 0.3957], ["Si", 0.3333, 0.5, 0.3957], ["Si", 0.5, 0.8333, 0.3957], ["Si", 0.5, 0.3333, 0.3957], ["Si", 0.6667, 0.6667, 0.3957], ["Si", 0.8333, 0.0, 0.3957], ["Si", 0.6667, 0.1667, 0.3957], ["Si", 0.8333, 0.5, 0.3957], ["Si", 0.0, 0.8333, 0.3957], ["Si", 0.0, 0.3333, 0.3957], ["C", 1.0, 0.5, 0.3833], ["C", 0.1667, 0.8333, 0.3833], ["C", 0.0, 0.0, 0.3833], ["C", 0.1667, 0.3333, 0.3833], ["C", 0.3333, 0.6667, 0.3833], ["C", 0.3333, 0.1667, 0.3833], ["C", 0.5, 0.5, 0.3833], ["C", 0.6667, 0.8333, 0.3833], ["C", 0.5, 1.0, 0.3833], ["C", 0.6667, 0.3333, 0.3833], ["C", 0.8333, 0.6667, 0.3833], ["C", 0.8333, 0.1667, 0.3833], ["Si", 1.0, 0.5, 0.3456], ["Si", 0.1667, 0.8333, 0.3456], ["Si", 0.0, 0.0, 0.3456], ["Si", 0.1667, 0.3333, 0.3456], ["Si", 0.3333, 0.6667, 0.3456], ["Si", 0.3333, 0.1667, 0.3456], ["Si", 0.5, 0.5, 0.3456], ["Si", 0.6667, 0.8333, 0.3456], ["Si", 0.5, 1.0, 0.3456], ["Si", 0.6667, 0.3333, 0.3456], ["Si", 0.8333, 0.6667, 0.3456], ["Si", 0.8333, 0.1667, 0.3456], ["C", 0.1667, 0.6667, 0.333], ["C", 0.3333, 0.0, 0.333], ["C", 0.1667, 0.1667, 0.333], ["C", 0.3333, 0.5, 0.333], ["C", 0.5, 0.8333, 0.333], ["C", 0.5, 0.3333, 0.333], ["C", 0.6667, 0.6667, 0.333], ["C", 0.8333, 0.0, 0.333], ["C", 0.6667, 0.1667, 0.333], ["C", 0.8333, 0.5, 0.333], ["C", 0.0, 0.8333, 0.333], ["C", 0.0, 0.3333, 0.333], ["H", 0.1667, 0.6667, 0.3116], ["H", 0.3333, 0.0, 0.3116], ["H", 0.1667, 0.1667, 0.3116], ["H", 0.3333, 0.5, 0.3116], ["H", 0.5, 0.8333, 0.3116], ["H", 0.5, 0.3333, 0.3116], ["H", 0.6667, 0.6667, 0.3116], ["H", 0.8333, 0.0, 0.3116], ["H", 0.6667, 0.1667, 0.3116], ["H", 0.8333, 0.5, 0.3116], ["H", 0.0, 0.8333, 0.3116], ["H", 0.0, 0.3333, 0.3116], ["Si", 0.0016, 0.5034, 0.997], ["Si", 0.1723, 0.8349, 0.9974], ["Si", 0.998, 0.9989, 0.0008], ["Si", 0.1641, 0.3262, 0.9989], ["Si", 0.3325, 0.6666, 0.9973], ["Si", 0.3328, 0.1645, 0.0003], ["Si", 0.4947, 0.4959, 0.9975], ["Si", 0.6619, 0.8303, 0.0084], ["Si", 0.4999, 0.0009, 0.9994], ["Si", 0.6704, 0.3372, 0.9981], ["Si", 0.8351, 0.6688, 0.9991], ["Si", 0.8317, 0.1693, 0.0068], ["C", 0.168, 0.6674, 0.0113], ["C", 0.335, 0.0003, 0.0124], ["C", 0.1656, 0.1641, 0.0131], ["C", 0.3297, 0.4979, 0.0109], ["C", 0.497, 0.8329, 0.0127], ["C", 0.5001, 0.3332, 0.0115], ["C", 0.664, 0.664, 0.0124], ["C", 0.8308, 0.9997, 0.0135], ["C", 0.6651, 0.1671, 0.0126], ["C", 0.8356, 0.5022, 0.0118], ["C", 0.0029, 0.8348, 0.0117], ["C", 0.0007, 0.334, 0.0117], ["Si", 0.1663, 0.6666, 0.0489], ["Si", 0.3331, 0.9997, 0.0497], ["Si", 0.1676, 0.1662, 0.0502], ["Si", 0.332, 0.4989, 0.049], ["Si", 0.4978, 0.8324, 0.0508], ["Si", 0.4998, 0.3335, 0.0493], ["Si", 0.6654, 0.6647, 0.0506], ["Si", 0.8335, 0.0001, 0.0519], ["Si", 0.6657, 0.1673, 0.0506], ["Si", 0.8346, 0.5011, 0.0492], ["Si", 0.0022, 0.8333, 0.0494], ["Si", 0.0007, 0.3348, 0.0503], ["C", 0.1667, 0.5, 0.0626], ["C", 0.3333, 0.8333, 0.0626], ["C", 0.1667, 1.0, 0.0626], ["C", 0.3333, 0.3333, 0.0626], ["C", 0.5, 0.6667, 0.0626], ["C", 0.5, 0.1667, 0.0626], ["C", 0.6667, 0.5, 0.0626], ["C", 0.8333, 0.8333, 0.0626], ["C", 0.6667, 1.0, 0.0626], ["C", 0.8333, 0.3333, 0.0626], ["C", 0.0, 0.6667, 0.0626], ["C", 0.0, 0.1667, 0.0626], ["Si", 0.1667, 0.5, 0.1004], ["Si", 0.3333, 0.8333, 0.1004], ["Si", 0.1667, 1.0, 0.1004], ["Si", 0.3333, 0.3333, 0.1004], ["Si", 0.5, 0.6667, 0.1004], ["Si", 0.5, 0.1667, 0.1004], ["Si", 0.6667, 0.5, 0.1004], ["Si", 0.8333, 0.8333, 0.1004], ["Si", 0.6667, 1.0, 0.1004], ["Si", 0.8333, 0.3333, 0.1004], ["Si", 0.0, 0.6667, 0.1004], ["Si", 0.0, 0.1667, 0.1004], ["C", 0.1667, 0.6667, 0.113], ["C", 0.3333, 0.0, 0.113], ["C", 0.1667, 0.1667, 0.113], ["C", 0.3333, 0.5, 0.113], ["C", 0.5, 0.8333, 0.113], ["C", 0.5, 0.3333, 0.113], ["C", 0.6667, 0.6667, 0.113], ["C", 0.8333, 0.0, 0.113], ["C", 0.6667, 0.1667, 0.113], ["C", 0.8333, 0.5, 0.113], ["C", 0.0, 0.8333, 0.113], ["C", 0.0, 0.3333, 0.113], ["Si", 0.1667, 0.6667, 0.1506], ["Si", 0.3333, 0.0, 0.1506], ["Si", 0.1667, 0.1667, 0.1506], ["Si", 0.3333, 0.5, 0.1506], ["Si", 0.5, 0.8333, 0.1506], ["Si", 0.5, 0.3333, 0.1506], ["Si", 0.6667, 0.6667, 0.1506], ["Si", 0.8333, 0.0, 0.1506], ["Si", 0.6667, 0.1667, 0.1506], ["Si", 0.8333, 0.5, 0.1506], ["Si", 0.0, 0.8333, 0.1506], ["Si", 0.0, 0.3333, 0.1506], ["C", 1.0, 0.5, 0.163], ["C", 0.1667, 0.8333, 0.163], ["C", 0.0, 0.0, 0.163], ["C", 0.1667, 0.3333, 0.163], ["C", 0.3333, 0.6667, 0.163], ["C", 0.3333, 0.1667, 0.163], ["C", 0.5, 0.5, 0.163], ["C", 0.6667, 0.8333, 0.163], ["C", 0.5, 1.0, 0.163], ["C", 0.6667, 0.3333, 0.163], ["C", 0.8333, 0.6667, 0.163], ["C", 0.8333, 0.1667, 0.163], ["Si", 1.0, 0.5, 0.2008], ["Si", 0.1667, 0.8333, 0.2008], ["Si", 0.0, 0.0, 0.2008], ["Si", 0.1667, 0.3333, 0.2008], ["Si", 0.3333, 0.6667, 0.2008], ["Si", 0.3333, 0.1667, 0.2008], ["Si", 0.5, 0.5, 0.2008], ["Si", 0.6667, 0.8333, 0.2008], ["Si", 0.5, 1.0, 0.2008], ["Si", 0.6667, 0.3333, 0.2008], ["Si", 0.8333, 0.6667, 0.2008], ["Si", 0.8333, 0.1667, 0.2008], ["C", 0.1667, 0.6667, 0.2134], ["C", 0.3333, 0.0, 0.2134], ["C", 0.1667, 0.1667, 0.2134], ["C", 0.3333, 0.5, 0.2134], ["C", 0.5, 0.8333, 0.2134], ["C", 0.5, 0.3333, 0.2134], ["C", 0.6667, 0.6667, 0.2134], ["C", 0.8333, 0.0, 0.2134], ["C", 0.6667, 0.1667, 0.2134], ["C", 0.8333, 0.5, 0.2134], ["C", 0.0, 0.8333, 0.2134], ["C", 0.0, 0.3333, 0.2134], ["H", 0.1667, 0.6667, 0.2347], ["H", 0.3333, 0.0, 0.2347], ["H", 0.1667, 0.1667, 0.2347], ["H", 0.3333, 0.5, 0.2347], ["H", 0.5, 0.8333, 0.2347], ["H", 0.5, 0.3333, 0.2347], ["H", 0.6667, 0.6667, 0.2347], ["H", 0.8333, 0.0, 0.2347], ["H", 0.6667, 0.1667, 0.2347], ["H", 0.8333, 0.5, 0.2347], ["H", 0.0, 0.8333, 0.2347], ["H", 0.0, 0.3333, 0.2347], ["O", 0.1556, 0.3421, 0.5795], ["Nb", 0.5453, 0.1919, 0.8291], ["Ba", 0.9278, 0.1063, 0.7714], ["O", 0.832, 0.8335, 0.6248], ["O", 0.0109, 0.7462, 0.8699], ["O", 0.7928, 0.5643, 0.6266], ["O", 0.0405, 0.7023, 0.7752], ["O", 0.149, 0.297, 0.9668], ["O", 0.2283, 0.2505, 0.9178], ["Ba", 0.5616, 0.0513, 0.7519], ["O", 0.7862, 0.7419, 0.8037], ["O", 0.1922, 0.8451, 0.9652], ["Nb", 0.3751, 0.8876, 0.936], ["Nb", 0.2871, 0.9836, 0.6074], ["Ba", 0.7003, 0.2401, 0.6172], ["Ba", 0.7861, 0.5093, 0.7855], ["O", 0.7417, 0.3396, 0.6827], ["Ba", 0.4605, 0.8783, 0.8694], ["O", 0.3557, 0.0453, 0.8346], ["O", 0.0705, 0.3335, 0.7985], ["O", 0.0619, 0.9638, 0.9241], ["O", 0.9755, 0.0125, 0.9691], ["O", 0.1714, 0.0253, 0.6273], ["Nb", 0.2872, 0.6639, 0.7097], ["O", 0.0059, 0.175, 0.6295], ["Ba", 0.5359, 0.336, 0.9308], ["O", 0.5336, 0.513, 0.5803], ["O", 0.1645, 0.8416, 0.5774], ["Ba", 0.3626, 0.2913, 0.7332], ["O", 0.3697, 0.075, 0.7174], ["Ba", 0.2973, 0.3221, 0.6142], ["O", 0.4608, 0.5824, 0.7919], ["Ba", 0.6519, 0.7388, 0.671], ["O", 0.3547, 0.6881, 0.9654], ["O", 0.8263, 0.6819, 0.9678], ["Ba", 0.1919, 0.0444, 0.8799], ["O", 0.4463, 0.7771, 0.6872], ["Ba", 0.1183, 0.8563, 0.7353], ["O", 0.8354, 0.6715, 0.6971], ["Ba", 0.503, 0.0575, 0.6792], ["Ba", 0.0842, 0.8945, 0.8114], ["O", 0.7144, 0.0057, 0.6309], ["Ba", 0.719, 0.617, 0.8617], ["O", 0.9147, 0.505, 0.8324], ["O", 0.3152, 0.1549, 0.9672], ["Ba", 0.2805, 0.2903, 0.8095], ["O", 0.3213, 0.7648, 0.7414], ["O", 0.2992, 0.6507, 0.5789], ["Ba", 0.9583, 0.3095, 0.6965], ["Nb", 0.7049, 0.472, 0.7016], ["O", 0.0855, 0.1109, 0.8394], ["O", 0.4785, 0.9966, 0.5811], ["O", 0.679, 0.8201, 0.5812], ["O", 0.2296, 0.7024, 0.8385], ["O", 0.3927, 0.041, 0.9156], ["O", 0.6883, 0.5935, 0.9085], ["Ba", 0.9686, 0.6719, 0.9302], ["O", 0.1623, 0.0911, 0.7685], ["O", 0.9873, 0.0052, 0.5798], ["Nb", 0.0569, 0.6079, 0.8574], ["O", 0.2163, 0.7949, 0.6254], ["Ba", 0.658, 0.7481, 0.9418], ["O", 0.6775, 0.3277, 0.9669], ["O", 0.5046, 0.996, 0.9675], ["O", 0.4974, 0.5012, 0.9657], ["O", 0.6458, 0.9152, 0.7869], ["O", 0.7097, 0.3611, 0.5779], ["O", 0.4464, 0.0781, 0.6312], ["O", 0.2292, 0.7403, 0.9147], ["O", 0.8292, 0.1477, 0.5811], ["Nb", 0.6158, 0.7514, 0.8053], ["O", 0.5465, 0.6039, 0.6292], ["Ba", 0.9386, 0.2415, 0.8443], ["O", 0.2337, 0.47, 0.7155], ["Ba", 0.1936, 0.4885, 0.9307], ["O", 0.5961, 0.2154, 0.793], ["O", 0.1252, 0.6587, 0.6957], ["O", 0.6639, 0.4163, 0.737], ["Ba", 0.2061, 0.6012, 0.7882], ["Ba", 0.4674, 0.7978, 0.6141], ["O", 0.0469, 0.466, 0.8801], ["Nb", 0.1506, 0.1222, 0.9459], ["O", 0.6554, 0.1384, 0.8495], ["Ba", 0.0411, 0.5827, 0.5954], ["O", 0.5179, 0.8634, 0.9188], ["O", 0.5348, 0.4548, 0.6904], ["O", 0.3284, 0.1496, 0.5803], ["O", 0.8115, 0.1421, 0.7294], ["Ba", 0.0157, 0.7838, 0.6536], ["O", 0.5491, 0.3613, 0.8391], ["Nb", 0.8736, 0.0309, 0.609], ["Nb", 0.7056, 0.6461, 0.6061], ["O", 0.8443, 0.6676, 0.5771], ["O", 0.0133, 0.5009, 0.9653], ["O", 0.5881, 0.7631, 0.8415]]}, "definitions": "The barrier for holes is the channel's valence edge less the insulator's, and that for electrons is the insulator's conduction edge less the channel's. By our own rule, the glass's valence edge passes over one filled level for every 20 anions, which in oxides usually puts it 0.2 to 0.7 eV under the highest, and with nitrogen can put it further. Its conduction edge passes over up to as many empty levels that are spread over fewer than ten atoms.", "run_times": ["r²SCAN and HSE06 on the channel's crystal (8 atoms): 8 s on 16 vCPUs (Intel Xeon).", "melt, quench and vibrations of the glass with PET-MAD, 6 runs (98 atoms): 2,192 to 2,291 s each on 4 vCPUs (AMD EPYC).", "r²SCAN relaxation of the glass in the DFT code, 6 runs (98 atoms): 448 to 1,599 s each on 16 vCPUs (AMD EPYC, Intel Xeon).", "levels of the glass in the DFT code, once with HSE06 and twice with dielectric-dependent PBE0, 6 runs (98 atoms): 342 to 1,246 s each on 16 vCPUs (AMD EPYC, Intel Xeon).", "melt and quench of the insulator on the channel with PET-MAD, 10 runs (263 atoms): 698 to 8,855 s each on 16 vCPUs (AMD EPYC, Intel Xeon).", "r²SCAN relaxation of the stack in the DFT code, 10 runs (359 atoms): 239 to 1,002 s each on 16 vCPUs (AMD EPYC, Intel Xeon)."]}